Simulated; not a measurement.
{"formula": "Zr3Cu4Si2", "space_group": "P-62m", "property": "surface energy and work function", "of": {"face": "(1 0 -1 0)", "terminations": ["ZrCu2, with Cu at 1.35 Å beneath it as cut", "Cu, with Si at 0.48 Å beneath it as cut"]}, "method": {"name": "r²SCAN on a slab", "program": "dft", "known_error": "In our r²SCAN tests, work functions were 0.2 eV too low on average and up to 0.7 (37 faces of 16 crystals), and five elements' mean surface energies within 21% of measurement; compounds' are untested."}, "notes": ["The surface stress is rough: in our test on one face of a metal, it went from 0.8 to 1.9 N/m with the mesh and the thickness.", "The cut breaks 19.8 Zr–Cu (2.60 to 3.02 Å), 15.8 Cu–Cu (2.53 to 2.70 Å), 7.9 Zr–Si (2.76 Å), 7.9 Zr–Zr (3.32 Å) and 4.0 Cu–Si (2.43 Å) bonds per nm², for the two new faces together.", "The slab's two sides differ, so its energy and stress are their means, and any pair of numbers is in the order of the terminations.", "The slab is bare and stoichiometric. A learned potential (PET-OMat) chose its cut and starting positions, from which r²SCAN relaxed it, with its middle held. A reconstruction may have been missed, and no other thickness was tried."], "values": {"mean_surface_energy_J_per_m2": 2.16, "work_function_eV": [3.49, 4.32], "mean_tensile_surface_stress_averaged_over_directions_N_per_m": 1.2, "outer_atoms_move_out_from_slab_middle_A": [{"Cu": {"least": -0.19, "greatest": 0.05}, "Zr": -0.12}, {"Cu": -0.22}]}, "structure": {"cell": {"a": 6.332, "c": 3.987}, "sites": [["Zr", "3f", 0.4101, 0, 0], ["Cu", "1a", 0, 0, 0], ["Cu", "3g", 0.7539, 0, 0.5], ["Si", "2d", "1/3", "2/3", 0.5]], "relaxed_in": "r²SCAN", "starting_structure": "a measured one from the Crystallography Open Database", "slab": {"atoms": 27, "thickness_A": 16.5, "surface_cell": {"a": 3.99, "b": 6.33, "gamma": 90.0}}}, "ground_state": {"method": "r²SCAN", "program": "dft", "energy_above_hull_meV_per_atom": 0, "magnetic_order": "none"}, "notes_on_the_results": {"notes": ["Another cut of this face gives 2.17 J/m², as the mean of its two sides."]}, "run_times": {"this_property": ["The learned potential PET-OMat, first guess at the structure, which DFT may not use (9 atoms): 7 s on 4 vCPUs (AMD EPYC).", "The learned potential PET-OMat, screening and relaxations of candidate slabs, 3 runs (at most 112 atoms): from 25 s (1 face) to 3.4 min (11 faces) on 16 vCPUs, summing to 4.6 min.", "r²SCAN relaxation in a fixed cell, 4 runs (cell with vacuum): from 26 s (27 atoms, 36 k-points, 5 steps) to 2.2 min (54 atoms, 30 k-points, 5 steps) on 16 vCPUs (AMD EPYC), summing to 5.3 min.", "r²SCAN single point, 5 runs: from 28 s (27 atoms, 81 k-points, cell with vacuum) to 2.7 min (54 atoms, 70 k-points, cell with vacuum) on 16 vCPUs (AMD EPYC), summing to 7.2 min.", "r²SCAN single point, 3 runs (9 atoms): from 32 s (1,377 k-points) to 2.1 min (1,728 k-points) on 4 vCPUs (AMD EPYC), summing to 4.5 min.", "Together these used 4.9 vCPU-hours.", "These runs were for 4 cuts of its faces together."]}}